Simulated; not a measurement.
{"formula": "AlO(OH)", "space_group": "Pnma", "property": "the elastic constants, and the bulk, shear and Young's moduli", "method": {"name": "small strains, starting from the crystal as relaxed in PBE+D3", "program": "our DFT code", "run_in": "PBE+D3", "as_run": ["Our DFT code strained the relaxed crystal, in PBE+D3."], "in_general": "The cell is strained slightly along each independent direction, its atoms are relaxed, and the elastic constants are read from the stresses, in the ground state's own method and magnetic order. The moduli are Hill's means for a dense polycrystal at 0 K. They say how a perfect crystal gives at first, and nothing of when it yields or breaks. Our DFT code, VASP or ABINIT gives the forces and stresses, and our own scripts fit the constants to them. Outside our DFT code they also relax the atoms, and they correct VASP's stress for its cutoff."}, "notes": ["Our DFT code strained the relaxed crystal, in PBE+D3."], "structure": {"cell": {"a": 9.451, "b": 2.854, "c": 4.389}, "sites": [["Al", "4c", 0.143, 0.25, 0.05], ["O", "4c", 0.3034, 0.25, 0.7983], ["O", "4c", 0.4449, 0.25, 0.3032], ["H", "4c", 0.4075, 0.25, 0.0866]], "relaxed_in": "PBE+D3", "starting_structure": "a measured one from the Crystallography Open Database"}, "values": {"bulk_modulus_in_GPa": 154, "shear_modulus_in_GPa": 117, "Young's_modulus_in_GPa": 281}, "notes_on_the_results": {"notes": ["Elastic constants in GPa (atoms relaxed under strains of about 1%, x along a and y in the plane of a and b): C₁₁ = 330, C₁₂ = 89.7, C₁₃ = 76.2, C₂₂ = 378, C₂₃ = 47.7, C₃₃ = 266, C₄₄ = 93.3, C₅₅ = 122, C₆₆ = 125.", "A polycrystal, by Hill's mean: bulk modulus 154 GPa, shear modulus 117 GPa, Young's modulus 281 GPa, Poisson's ratio 0.20."]}, "run_times": {"this_calculation": ["Our DFT code, PBE+D3 relaxation in a fixed cell for the elastic constants, 6 runs (16 atoms, 160 k-points): from 5 s (5 steps) to 7 s (6 steps) on 16 vCPUs, summing to 35 s.", "Our DFT code, PBE+D3 relaxation in a fixed cell for the elastic constants (16 atoms, 160 k-points, 1 step): 5 s on 4 vCPUs (AMD EPYC).", "Together these used 9.7 vCPU-minutes."]}}